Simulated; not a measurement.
{"formula": "K2TlNpO5", "space_group": "Immm", "property": "Mössbauer parameters", "of": {"nucleus": "237Np"}, "method": {"name": "r²SCAN", "program": "dft", "known_error": "In our tests its isomer shifts missed 6 measured ones by 6 mm/s on average, of a range of 92."}, "notes": ["The parameters are for atoms at rest. They are calculated with harder PAW data than usual. Velocities are for the γ ray of 59.54 keV. The coupling is eQVzz, for the ground level's tabulated quadrupole moment Q of +3886 mb (Stone, IAEA, INDC(NDS)-0833, 2021).", "The isomer shift is against NpAl₂, from the density at the nucleus by a straight line that is fitted to the measured shifts of 6 sites. So few sites, of which only one is in a metal, make the known error itself unsure. The one of Np(VI) was missed by 16 mm/s when it was left out of the fit. We haven't compared this nucleus's calculated couplings with measured ones.", "Spin–orbit coupling is left out, which can move the gradients at and beside Tl and Np. In our tests it moved some heavy elements' by next to nothing, and Bi's in Bi₂Se₃ by over half.", "The remaining notes are on the crystal's structure and ground state.", "Where empty 5f levels set the gap, that in r²SCAN can be far narrower than a hybrid functional's, and we haven't tested it against measurement.", "With spin–orbit coupling a gap in r²SCAN is usually too narrow, so it needn't be nearer the real one than the gap without."], "values": {"sites": {"Np": {"isomer_shift_mm_per_s": -82, "quadrupole_coupling_mm_per_s": -97.05, "Vzz_1e21_V_per_m2": -49.6, "asymmetry": 0.03, "Vzz_axis": "along a (towards a neighbouring O)"}}}, "structure": {"cell": {"a": 4.325, "b": 6.255, "c": 12.278}, "sites": [["K", "4i", 0, 0, 0.2744], ["Tl", "2b", 0, 0.5, 0.5], ["Np", "2d", 0.5, 0, 0.5], ["O", "2c", 0.5, 0.5, 0], ["O", "8l", 0, 0.2835, 0.1138]], "relaxed_in": "r²SCAN", "starting_structure": "a calculated one from the Alexandria database"}, "ground_state": {"method": "r²SCAN", "program": "dft", "energy_above_hull_meV_per_atom": 98, "magnetic_order": "none"}, "run_times": {"this_property": ["r²SCAN single point with electric field gradients (9 atoms, 243 k-points, 800 eV cutoff): 2.3 min on 4 vCPUs (Intel Xeon)."]}}